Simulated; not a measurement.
{"formula": "Ca3Ga4Si2", "space_group": "C2/m", "property": "optical response and colour of a metal", "method": {"name": "r²SCAN", "program": "dft", "known_error": "In our tests on 21 metals, its reflectance near 633 nm missed the measured one by 4 percentage points in the median, but by 19 to 28 in copper, TiN and AuAl₂, and in an earlier test by 38 in VN."}, "notes": ["The spectrum is that of independent particles, without local fields or spin–orbit coupling. The free electrons' damping isn't calculated, but taken as 0.1 eV. The transitions between bands are smeared by 0.1 eV, and their lifetimes, which would smooth peaks and dips, are left out.", "A reflectance is a flat surface's at normal incidence, and the colour is that of its mirror reflection in daylight. They and ε are means over polarisations. The film is free-standing and has that mean ε, and the sunlight is AM1.5G. The sphere is far smaller than the wavelength, and a value for a range is a mean over photon energy. The dip is the lowest clear local minimum from 390 to 750 nm, and its place is only rough.", "The lowest plasmon is taken as the first energy at which ε₁ rises through zero with an ε₂ under 2, or under 5 if that zero is sharp. The strongest peak of energy loss can lie far higher. Over 8 eV ε₁ often grazes zero, so the plasmon can be many eV wide, and another zero could have counted. Its energy hasn't been tested against measurement."], "caution": "The crystal's structure or ground state is in some doubt; see the notes after the results.", "values": {"unscreened_plasma_energy_of_free_electrons_eV": 2.85, "least_unscreened_plasma_energy_over_polarisations_eV": 2.31, "polarisation_of_plasmon_and_onset": "in the direction in which the crystal conducts best", "lowest_plasmon_eV": 13.39, "interband_onset_eV": null, "reflectance_percent": {"450 nm": 51, "550 nm": 47, "633 nm": 47, "650 nm": 47}, "permittivity_at_633_nm": {"ε1": 6.8, "ε2": 17}, "dip_in_reflectance": {"wavelength_nm": 740, "reflectance_percent": 46}, "interband_ε2": {"0.5 eV": 45, "0.75 eV": 48, "1 eV": 22, "1.25 eV": 21, "1.5 eV": 17, "2 eV": 17, "3 eV": 18, "5 eV": 6.9}, "colour_CIELAB": {"L*": 74, "a*": 1, "b*": -3, "C*": 3}, "sunlight_absorbed_by_an_opaque_piece_percent": 48, "daylight_through_a_10_nm_film_percent": 25, "width_of_hyperbolic_range_eV": 0.0, "absorption_of_a_small_sphere_in_water_um2_per_um3": {"400 to 700 nm": 12, "700 to 1350 nm": 6.6}, "mean_interband_ε2_from_800_to_2500_nm": 30}, "structure": {"cell": {"a": 11.235, "b": 4.14, "c": 8.939, "beta": 111.85}, "sites": [["Ca", "2a", 0, 0, 0], ["Ca", "4i", 0.3895, 0, 0.3119], ["Ga", "4i", 0.1305, 0, 0.4262], ["Ga", "4i", 0.2658, 0, 0.9407], ["Si", "4i", 0.3316, 0, 0.7085]], "relaxed_in": "r²SCAN", "starting_structure": "a calculated one from the Alexandria database"}, "ground_state": {"method": "r²SCAN", "program": "dft", "energy_above_hull_meV_per_atom": 108, "magnetic_order": "none"}, "notes_on_the_results": {"notes": ["The free electrons' plasma energy is 2.85 eV (3.5 along b, 2.6 at 45° from a and 2.3 at 23° from c). The plasmon is given for light polarised in the direction in which the crystal conducts best. That polarisation's ε₁ first rises through zero at 1.11 eV, but with an ε₂ of 14 that is too damped to count as a plasmon. The lowest zero that is sharp, or has little loss, is the plasmon at 13.39 eV.", "Up to 8 eV, the mean ε₂ of the transitions between bands has a local peak of 20 at 2.7 eV. For light polarised in the direction in which the crystal conducts best, the ε₂ of the transitions between bands is already over 1 at 0.3 eV, the lowest energy that is looked at, so no onset is given. A clear window, in which it stays under 1 just above the plasmon, is looked for only where the plasmon lies under 5 eV.", "At 633 nm, depending on the polarisation, the reflectance runs from 43 to 51%, a contrast of 7 points by the unrounded values.", "The absorption of a small sphere of it in water has no strong, clear peak between 0.5 and 5 eV, but rises to 75 μm² per μm³ by 5 eV. The sphere's plasmon needs ε₁ near −3.5 and a small ε₂.", "From 2.74 eV to 4.35 eV, ε₁ is negative for one polarisation and positive for another, and that is the widest of several such stretches. But to count as hyperbolic it has to be larger in size than ε₂ in both, and no such range is 0.05 eV wide. Within that stretch it comes nearest at 3.19 eV, where ε is −4.8 + 20i at 3° from c and 2.9 + 13i nearly perpendicular to the bc plane.", "The remaining notes are on the crystal's structure and ground state.", "The crystal lies 108 meV per atom above another structure of this formula, one from Alexandria in space group C2/m too but with its atoms arranged differently."]}, "run_times": {"this_property": ["r²SCAN single point with independent-particle optics (9 atoms, 384 k-points, 116 bands, k·p interpolation between the k-points): 55 s on 16 vCPUs (Intel Xeon)."]}}